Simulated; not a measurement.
{"formula": "CaAlTaO5", "space_group": "C2/c", "property": "point defect", "of": {"defect": "Al on Ta's site"}, "method": {"name": "HSE06 supercell at one k-point, with the atoms held where r²SCAN left them after a search in PBEsol, and corrected for its size", "program": "VASP 6.6.1, with our DFT code for the band gap and the permittivities, and pydefect 0.10.1 for the correction", "known_error": "This sort of defect wasn't checked systematically, but donors' levels deeper than 0.1 eV were 0.3 eV from measured ones on average, and anion vacancies' 0.5 eV; it binds localised holes less deeply than our study in r²SCAN, by up to 2 eV in the widest gaps."}, "notes": ["Charges from +2 to −2 were calculated, in a supercell of 80 atoms whose images lie 10.3 Å apart. There, at one mean-value k-point, away from Γ, VASP relaxed 17 defect structures with PBEsol, and then, with r²SCAN, the best at each charge that the defect held. A relaxation stops, often at its first step in the second functional, once it is predicted to gain under 4 meV more in the first or 8 meV in the second, and that gain is counted. One that runs out of steps may have up to 50 meV left. The size correction (after Kumagai and Oba) uses a static permittivity of 12 to 55 by axis.", "This Al has no valence electron left to give once the defect's charge is −2, so at +2 the further holes are on the host's atoms. Only the nearest neighbours are listed, so longer bonds may be left out.", "In such a compound of Ta, HSE06's gap may be too wide as well as too narrow, and the levels' depths err with it.", "The remaining notes are on the crystal's structure and ground state.", "In a wide-gap oxide of Ti, V, Nb, Ta, Mo or W, the gap in r²SCAN is typically 0 to 15% below the measured edge of absorption, by our tests."], "caution": "Some of these results are doubtful; see the notes after them.", "values": {"host_band_gap_eV": 5.54, "stable_charges": null, "transition_levels": [{"charges": "+2/+1", "above_valence_band_eV": null, "below_conduction_band_eV": null}, {"charges": "+1/-2", "above_valence_band_eV": null, "below_conduction_band_eV": null}]}, "structure": {"cell": {"a": 6.719, "b": 8.939, "c": 7.368, "beta": 114.4}, "sites": [["Ca", "4e", 0, 0.3325, 0.25], ["Al", "4e", 0, 0.6835, 0.25], ["Ta", "4a", 0, 0, 0], ["O", "4e", 0, 0.0744, 0.25], ["O", "8f", 0.1037, 0.2038, 0.6128], ["O", "8f", 0.1913, 0.4419, 0.9127]], "relaxed_in": "r²SCAN", "starting_structure": "a calculated one from the Materials Project"}, "ground_state": {"method": "r²SCAN", "program": "our DFT code", "energy_above_hull_meV_per_atom": 7, "magnetic_order": "none"}, "notes_on_the_results": {"notes": ["VASP then ran HSE06 on five of the defect's structures and on the perfect cell, with the atoms held. Those are the states that were stable in r²SCAN or might become so, and the hybrid hasn't tested any other charge. The valence-band top is the perfect cell's highest level, moved by r²SCAN's step from its k-point to the true top, and the gap of 5.5 eV is HSE06's by our DFT code. These values leave out spin–orbit coupling, which narrows the ground state's gap by 0.05 eV.", "As the Fermi level rises through the gap, the defect's charge seems to go from +2 to +1, then −2. (+2/+1) isn't settled, and came out 0.23 eV above the valence-band top and 5.32 eV below the conduction-band bottom. (+1/−2) isn't settled: at a charge of 0, a further hole may well be held like the one before it, but this method can't show by how much. The charge of +1 may not be stable at all, since the state at a charge of 0 may lie lower.", "Counting from the valence-band top, the study from r²SCAN's energies, in the same gap, has (+2/+1) at 0.37 eV; (+1/−1) unsettled at 1.16 eV; (−1/−2) at 1.98 eV. That study's energy at a charge of −1 isn't plain r²SCAN's, whose self-interaction tends to spread a carrier. The trapped hole's energy is taken from its orbital, as calculated in the same structure without that carrier. Not all of that study's levels are settled.", "At a charge of −2, it has 6 O at 1.89 to 1.98 Å, where Ta had 6 O at 1.96 to 2.00 Å. At a charge of +1, with one unpaired electron and 94% of the atoms' spin on two O, it has 5 O at 1.75 to 2.00 Å, where Ta had 6 O at 1.96 to 2.00 Å (of which 1 O is now 2.55 Å away), and lies 0.5 Å off the site, and one O atom has moved 1.1 Å off its site, and two O have formed a bond of 1.35 Å. At a charge of +2, it has 5 O at 1.73 to 2.03 Å, where Ta had 6 O at 1.96 to 2.00 Å (of which 1 O is now 2.71 Å away), and lies 0.6 Å off the site, and one O atom has moved 1.1 Å off its site, and two O have formed a bond of 1.31 Å.", "At a charge of +1, HSE06 leaves a force of 1.2 eV/Å, net of any in the perfect cell, on an atom, so that state might gain up to some tenths of an eV by relaxing. With self-interaction taken out, the study in r²SCAN traps a hole 1.98 eV from the valence-band top, at a charge of −1. Methods can differ by half an eV or more on such a carrier, even on one structure.", "That near the valence-band top, and at so high a charge, (+2/+1) may not lie in the gap at all, given the error of the correction for the cell's size.", "These further numbers aren't settled. By HSE06's own states, at +2, +1, −1 and −2, (+1/−2) lies 1.53 eV above the valence-band top."]}, "run_times": {"this_property": ["Our DFT code, r²SCAN single point (16 atoms, 48 k-points): 11 s on 4 vCPUs (Intel Xeon Platinum 8488C).", "Our DFT code, HSE06 single point with band energies (16 atoms, 30 k-points, bands at 2 k-points): 37 s on 16 vCPUs (AMD EPYC).", "Our DFT code, r²SCAN single point with band energies (16 atoms, 96 k-points, bands at 4 k-points): 16 s on 4 vCPUs (AMD EPYC).", "Our DFT code, r²SCAN DFPT Γ-point phonons, permittivity and Born charges with their ground state (16 atoms, 48 k-points, further k-points of its own for the field's response): 32 s on 16 vCPUs (AMD EPYC).", "pydefect, finite-size charge corrections, 30 runs: 2 to 7 s each on 4 vCPUs, summing to 97 s.", "Its runs, timed or not, include those on the perfect crystal, and the semilocal search for the defect's structures."]}}